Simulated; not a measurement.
{"formula": "WMo3Te2Se6", "space_group": "P3m1", "property": "Bader charges", "method": {"name": "r²SCAN+rVV10, with Bader's analysis of the density", "program": "our DFT code", "known_error": "In our tests on over 100 crystals, our DFT code's and VASP's mean charges of an element differed by 0.01 e in the median, and by about 0.3 e at most, in perchlorates, where our DFT code's match a calculation with all the electrons."}, "notes": ["Sites are numbered by element in the order of the structure's list, and are given only where an element's atoms differ by 0.05 e or more.", "A Bader charge is not an oxidation state: in a salt it's usually smaller, and in an alloy it also counts how the atoms share the space.", "Our own script averages the atoms' charges, and gives any maximum of the density on a bond between two like atoms of a non-metal or metalloid to those atoms.", "The values leave out spin–orbit coupling.", "The remaining notes are on the crystal's structure and ground state.", "Without spin–orbit coupling, a narrow gap in r²SCAN+rVV10 of a compound of Sb, Te, Hg or Tl can be too wide as well as too narrow."], "structure": {"cell": {"a": 3.358, "c": 26.798}, "sites": [["W", "1a", 0, 0, 0], ["Mo", "1a", 0, 0, 0.4854], ["Mo", "1b", "1/3", "2/3", 0.243], ["Mo", "1b", "1/3", "2/3", 0.7423], ["Te", "1a", 0, 0, 0.6726], ["Te", "1a", 0, 0, 0.8119], ["Se", "1a", 0, 0, 0.1818], ["Se", "1a", 0, 0, 0.3042], ["Se", "1b", "1/3", "2/3", 0.0614], ["Se", "1b", "1/3", "2/3", 0.4243], ["Se", "1b", "1/3", "2/3", 0.5467], ["Se", "1b", "1/3", "2/3", 0.9386]], "relaxed_in": "r²SCAN+rVV10", "starting_structure": "a calculated one from the Alexandria database"}, "values": {"mean_charges_e": {"W": 1.19, "Mo": 0.92, "Te": -0.29, "Se": -0.56}, "charges_of_unlike_sites_e": {"Mo1": 1.08, "Mo2": 1.08, "Mo3": 0.61, "Se1": -0.54, "Se2": -0.54, "Se3": -0.59, "Se4": -0.54, "Se5": -0.55, "Se6": -0.61}, "mean_basin_volumes_Å3": {"W": 14.6, "Mo": 14.5, "Te": 28.0, "Se": 24.6}}, "ground_state": {"method": "r²SCAN+rVV10", "program": "our DFT code", "energy_above_hull_meV_per_atom": 25, "magnetic_order": "none"}, "run_times": {"this_property": ["Our DFT code, r²SCAN+rVV10 single point with Bader charges (12 atoms, 225 k-points): 71 s on 4 vCPUs (AMD EPYC)."]}}